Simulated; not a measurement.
{"formula": "Ag3Sc3HfS8", "space_group": "C2/m", "property": "relaxed structure and formation energy", "method": {"name": "r²SCAN", "program": "dft", "known_error": "On compounds other than oxides and halides in our tests, it missed measured formation enthalpies by 0.06 eV per atom and volumes by 1.6% on average. Its competing phases and elements may have used any of our builds. Put on one zero, their energies agreed within 0.13 meV per atom in nine of ten, but about one magnetic run in fifty ended in another state."}, "notes": ["The values with spin–orbit coupling rest on a further run, with no atom moved. All the others leave it out.", "The hull is built from a list of measured and predicted phases of these elements, in the same method. Most of those were relaxed by a learned potential and then loosely by DFT, which in a few left the potential's cell as it was.", "In our tests the cohesive energies of 22 transition metals missed by 0.4 eV per atom on average, and a compound carries its elements' errors in proportion.", "A label such as Ag1 counts that element's sites, in the structure's order.", "Our list of phases has no other structure of this formula, so none was compared.", "r²SCAN puts Cu's and Ag's filled d levels too high, so such a compound's gap is typically 0.6 to 1.1 eV too narrow, and can close."], "caution": "Some of these results are doubtful; see the notes after them.", "structure": {"cell": {"a": 13.014, "b": 7.448, "c": 10.083, "beta": 139.42}, "sites": [["Ag", "2a", 0, 0, 0], ["Ag", "4e", 0.25, 0.25, 0], ["Sc", "2c", 0, 0, 0.5], ["Sc", "4f", 0.25, 0.25, 0.5], ["Hf", "2d", 0, 0.5, 0.5], ["S", "4i", 0.0383, 0, 0.2832], ["S", "4i", 0.4615, 0, 0.7126], ["S", "8j", 0.2102, 0.2523, 0.7164]], "relaxed_in": "r²SCAN", "before_relaxation": {"source": "a calculated one from the Alexandria database", "space_group": "C2/m", "cell": {"a": 13.043, "b": 7.489, "c": 9.252, "beta": 126.75}, "sites": [["Ag", "2a", 0, 0, 0], ["Ag", "4e", 0.25, 0.25, 0], ["Sc", "2c", 0, 0, 0.5], ["Sc", "4f", 0.25, 0.25, 0.5], ["Hf", "2d", 0, 0.5, 0.5], ["S", "4i", 0.0846, 0, 0.3106], ["S", "4i", 0.4158, 0, 0.6843], ["S", "8j", 0.1635, 0.2511, 0.6901]]}}, "values": {"formation_energy_eV_per_atom": -1.479, "energy_above_hull_meV_per_atom": 39, "cohesive_energy_eV_per_atom": 4.86, "band_gap_eV": 1.34, "gap_is_direct": false, "least_direct_gap_eV": 1.49, "density_g_per_cm3": 4.67, "volume_Å3_per_atom": 21.19, "magnetic_order": "none", "formation_energy_with_spin_orbit_eV_per_atom": -1.477, "band_gap_with_spin_orbit_eV": 1.33, "least_direct_gap_with_spin_orbit_eV": 1.48, "dimensions_of_bonding": 3, "is_polar": false, "nearest_neighbours_Å": {"Ag–S": 2.49, "Hf–S": 2.55, "Sc–S": 2.58}, "neighbours": {"Ag1 and Ag2": "6 S (2 at 2.49 to 2.50 and 4 at 3.07 Å, the nearest two 180° apart) [AgS₆ octahedron, uneven bonds, angles 74 to 106°]", "Sc1 and Sc2": "6 S at 2.58 to 2.60 Å [ScS₆ octahedron, angles 86 to 94°]", "Hf": "6 S (2 at 2.55 and 4 at 2.57 Å) [HfS₆ octahedron]", "S1": "3 Ag (1 at 2.50 and 2 at 3.07 Å) and 3 Sc at 2.59 Å", "S2": "1 Hf at 2.55 Å, 2 Sc at 2.58 Å and 2 Ag at 3.07 Å", "S3": "2 Ag at 2.49 and 3.07 Å, 1 Hf at 2.57 Å and 2 Sc at 2.59 and 2.60 Å"}, "shortest_distances_of_other_pairs_Å": {"Ag–Ag": 3.72, "Sc–Sc": 3.72, "Sc–Hf": 3.72, "Ag–Sc": 3.81, "Ag–Hf": 3.81}, "lowest_mixture_of_other_formulas": [{"formula": "AgScS2", "space_group": "R3m", "share_of_atoms": 0.533, "formation_energy_eV_per_atom": -1.428, "structure_is_from": "the Materials Project"}, {"formula": "AgScHfS4", "space_group": "Imma", "share_of_atoms": 0.467, "formation_energy_eV_per_atom": -1.622, "structure_is_from": "Alexandria"}], "energy_above_that_mixture_meV_per_atom": 39}, "notes_on_the_results": {"notes": ["DFT took every step of the relaxation. Its relaxation looked for no distortion of lower symmetry, except any that an order of spins or orbitals brings. A separate calculation of its harmonic phonons, in the same method, gave an imaginary mode. That may mean that the crystal would distort at 0 K. These values are for the structure as given.", "The crystal's relaxation moved far from the starting structure.", "Through its 6 S, each Ag shares edges with 4 Ag, 4 Sc and 2 Hf, and corners with 6 Sc. Through its 6 S, each Sc shares edges with 4 Ag, 4 Sc and 2 Hf, and corners with 6 Ag. Through its 6 S, Hf shares edges with 6 Ag and 6 Sc.", "The formation energy is relative to fcc Ag, hcp Sc (ferromagnetic in r²SCAN, unlike the real metal; the moments lower that metal by about 40 meV per Sc atom), hcp Hf and orthorhombic S₈.", "No moments survive from a start with parallel spins.", "The band gap is indirect, from the zone-boundary point k = (1, 0, −0.5) to the zone-boundary point k = (0, 0, 0.5). The least direct gap lies at the zone-boundary point k = (0, 0, 0.5). Here k is in the reciprocal axes of the conventional cell."]}, "run_times": {"relaxation_and_ground_state": ["The learned potential PET-MAD, first guess at the structure, which DFT may not use (15 atoms): 12 s on 4 vCPUs (Intel Xeon).", "r²SCAN single point, 3 runs (15 atoms): from 10 s (24 k-points) to 27 s (3×3×3 k-mesh, spin-polarised) on 4 vCPUs (AMD EPYC), summing to 61 s.", "r²SCAN single point (15 atoms, 5×5×5 k-mesh): 11 s on 16 vCPUs (AMD EPYC).", "r²SCAN relaxation, 4 runs (15 atoms): from 11 s (3×3×3 k-mesh, 2 steps) to 25 s (18 k-points, 9 steps) on 4 vCPUs (AMD EPYC), summing to 72 s.", "r²SCAN relaxation, 2 runs (15 atoms): 10 s (3×3×3 k-mesh, 7 steps) and 13 s (5×5×5 k-mesh, 4 steps) on 16 vCPUs (AMD EPYC).", "r²SCAN single point with band energies (15 atoms, 3×3×3 k-mesh, bands at 76 k-points): 13 s on 16 vCPUs (AMD EPYC).", "r²SCAN single point with band energies, 2 runs (15 atoms, 3×3×3 k-mesh): 11 s (bands at 11 k-points) and 20 s (bands at 33 k-points) on 4 vCPUs (AMD EPYC).", "r²SCAN+SOC single point with band energies (15 atoms, 24 k-points, bands at 10 k-points): 15 s on 16 vCPUs (AMD EPYC).", "Together these used 28 vCPU-minutes."]}}